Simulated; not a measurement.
{"formula": "Ti3MnRh2Ga3", "space_group": "P-62m", "property": "plasma frequency and Fermi velocity", "method": {"name": "r²SCAN", "program": "The DFT code and BoltzTraP2 26.3.1", "known_error": "In our tests on 28 metals, its plasma frequencies missed the measured ones by 13% in the median and were mostly too high, most of all in the magnets Fe and FeSn, at 1.7 and 2.6 times the measured."}, "notes": ["BoltzTraP2 interpolated the bands from 168 irreducible k-points. The sums over the Fermi surface are at 300 K, without spin–orbit coupling. The plasma frequency is Drude's, unscreened. All electrons are taken to have one mean free path λ, which isn't calculated. Correlations that make electrons heavier are left out."], "values": {"plasma_frequency_eV": 2.64, "rms_fermi_velocity_1e5_m_per_s": 2.66, "resistivity_times_mean_free_path_1e-16_ohm_m2": 21.9, "lowest_plasma_frequency_eV": 2.37, "highest_plasma_frequency_eV": 3.1, "resistivity_times_mean_free_path_along_best_axis_1e-16_ohm_m2": 18.3, "resistivity_times_mean_free_path_along_worst_axis_1e-16_ohm_m2": 24.4}, "structure": {"cell": {"a": 7.11, "c": 2.959}, "sites": [["Ti", "3f", 0.2718, 0, 0], ["Mn", "1b", 0, 0, 0.5], ["Rh", "2c", "1/3", "2/3", 0], ["Ga", "3g", 0.627, 0, 0.5]], "relaxed_in": "r²SCAN", "starting_structure": "a calculated one from the Alexandria database"}, "ground_state": {"method": "r²SCAN", "program": "dft", "energy_above_hull_meV_per_atom": 69, "magnetic_order": "none"}, "notes_on_the_results": {"notes": ["The plasma frequency is 2.37 eV in the ab plane and 3.10 along c, with a root mean square of 2.64. On their own k-mesh, these sums have 0.54 states per eV and atom at the Fermi level.", "The resistivity times λ is 24.4 × 10⁻¹⁶ Ω m² in the ab plane and 18.3 along c, with a harmonic mean of 21.9."]}, "run_times": {"this_property": ["r²SCAN single point with band energies (9 atoms, 468 k-points, bands at 72 k-points): 23 s on 4 vCPUs (AMD EPYC).", "r²SCAN single point with band energies, 2 runs (9 atoms, 468 k-points): 10 s (bands at 168 k-points) and 21 s (bands at 320 k-points) on 16 vCPUs (AMD EPYC).", "BoltzTraP2, band interpolation and Boltzmann transport, 2 runs (9 atoms, 4 bands): 4 s (72 irreducible k-points) and 4 s (168 irreducible k-points) on 4 vCPUs (AMD EPYC).", "Together these used 10 vCPU-minutes."]}}